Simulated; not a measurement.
{"material": "amorphous SiO₂/largely crystalline HfO₂ with an oxide layer of V", "family": "dipole layers between amorphous silica and largely crystalline hafnia", "design": {"dopant": "V", "codopant": null, "share": 50}, "added_cations_1e14_per_cm2": {"V": 7.26}, "method": "Learned potentials made this structure. NEP89 quenched the two films, and PET-MAD relaxed them, and then, with every mass set to 25 u, melted the middle of the stack at 5000 K, held it at 3200 K for 4.5 ps, cooled it to 1400 K in 9 ps and then to 100 K, and relaxed it. r²SCAN at 500 eV (PAW, Γ point, dipole correction) then relaxed it for up to 12 steps, towards 0.12 eV/Å. Atoms tagged 0 stayed where the potentials put them, and those tagged 2 moved as one body. The undoped stacks' and crystalline oxides' values were calculated beforehand in the DFT code, with the same PAW files. A threshold shift is the vacuum step of a blank, which is the same stack with a layer of HfO₂, less this stack's.", "check_against_measurements": "This method missed its check: for six elements, differences between mean shifts were 0.32 V off, where 0.25 was allowed and predicting no change gives 0.44. That supports a large change's direction, and not its size. The other quantities are unchecked. No measured shift was compared for V.", "limits": "There is no silicon channel, gate metal or fixed charge, and the layer was put at the interface by hand. The potentials have no explicit long-range electrostatics. PET-MAD's energies favour large dipoles more than r²SCAN's do, so it probably exaggerates differences between layers. The slab's free faces can set its gap. The melt's height is fixed by an assumed volume for each oxide, which the added thickness mostly repeats.", "note": "This is one small glass. Its step scatters from glass to glass by 0.6 to 1.2 V, depending on the layer, so only the mean of many is a prediction. A state's shares are as the DFT code divides it among the atoms, and another division would give other shares.", "zero_of_the_shifts": "The blank only adds HfO₂ to HfO₂, which should shift nothing, yet its vacuum step lies 0.26 ± 0.05 V from that of the stack with no layer, for an unknown cause. So the zero of these shifts is unsure by about that much, and those from the blank were mostly more negative than the measured ones.", "threshold_shift_of_all_cells_V": {"mean": -0.254, "standard_error": 0.067, "cells": 125, "mean_from_the_stack_with_no_layer": 0.003}, "r2SCAN": {"vacuum_step_hafnia_less_silica_eV": -0.929, "slab_gap_eV": 2.28, "highest_filled_state_shares": {"Si": 0.0, "O": 0.95, "Hf": 0.05, "V": 0.0}, "lowest_empty_state_shares": {"Si": 0.01, "O": 0.24, "Hf": 0.0, "V": 0.74}, "threshold_shift_V": -1.163, "largest_force_left_eV_per_angstrom": 0.294, "dopants": {"V": {"effective_coordination_number": 3.76, "oxygen_bond_angstrom": 1.711, "share_of_its_oxygens_on_Si": 0.32, "share_of_its_oxygens_on_Hf": 0.58}}, "Si_O_Si_bridges": 40, "oxygens_on_one_Si": 16, "O_O_bonds": 0}, "structure_from_the_learned_potentials": {"cell_angstrom": [10.5, 10.5, 30.0], "elements": "Si O Si Si Si O O O O Si O O Si O O O O O Si O O Si O O Si Si O Si O Si O O O O Si O O Si O Si O O O Si Si O Si Si Si O Si O O O Si O O O O O O O O Si O O O O O Si O O O Hf Hf Hf Hf Hf Hf O Hf O Hf O O O O O Hf Hf O O O O Hf O O O Hf O O O O O Hf O O O O Hf Hf Hf Hf O O O O O O O O Hf O Hf O O O Hf O O O O Hf O O O O Hf O Hf O O Hf O V O O O V O V O V O O V O V O O O O O O V O O O O O O V", "tags": "1111011000111011111000110010011000100100011110010011110001100100001101111212212111112121222112222111121212112122121122111121122111221122222212221111111111111111111111111111", "positions_angstrom": [[2.425, 10.399, 13.227], [9.505, 10.134, 12.034], [4.95, 8.812, 10.4], [2.542, 7.68, 9.421], [8.864, 7.868, 6.372], [10.345, 2.079, 11.78], [1.854, 7.068, 10.744], [5.533, 2.681, 6.709], [7.373, 4.471, 6.069], [2.384, 2.802, 8.925], [9.814, 9.126, 18.724], [9.232, 3.993, 10.308], [4.893, 4.545, 11.881], [10.433, 10.126, 8.6], [5.364, 10.342, 10.451], [8.82, 1.124, 9.838], [8.46, 8.115, 10.537], [3.318, 1.704, 9.68], [7.564, 7.48, 9.32], [9.747, 3.645, 5.42], [7.304, 3.575, 8.514], [9.928, 2.061, 5.801], [3.435, 8.975, 9.787], [0.034, 7.501, 12.5], [4.35, 5.27, 8.829], [6.373, 3.944, 7.22], [1.89, 9.305, 12.153], [0.784, 9.171, 7.588], [3.167, 4.187, 8.71], [2.981, 2.605, 13.372], [0.517, 4.538, 12.143], [6.188, 0.344, 5.691], [8.029, 0.079, 7.536], [1.421, 7.861, 8.274], [0.097, 3.48, 10.988], [2.064, 2.247, 7.462], [4.922, 0.519, 8.043], [6.315, 2.133, 11.766], [10.311, 8.581, 6.451], [8.949, 4.845, 6.202], [3.718, 6.763, 8.909], [2.574, 7.073, 13.331], [8.183, 8.096, 13.382], [8.463, 4.573, 9.042], [4.811, 1.076, 9.574], [1.906, 10.106, 6.905], [2.13, 1.106, 6.328], [9.129, 1.089, 11.422], [5.07, 1.144, 6.543], [5.334, 5.141, 7.561], [0.069, 9.098, 17.227], [3.785, 9.865, 13.942], [5.823, 2.182, 10.199], [7.682, 5.895, 9.523], [7.746, 10.481, 5.93], [3.649, 1.097, 5.745], [9.071, 6.394, 5.697], [4.934, 5.03, 10.338], [6.216, 3.69, 12.198], [9.815, 1.931, 7.43], [0.899, 1.515, 5.33], [3.846, 2.133, 14.653], [9.45, 4.824, 7.759], [9.256, 0.728, 8.368], [8.181, 7.773, 7.857], [7.981, 8.925, 5.49], [3.549, 3.737, 12.346], [7.815, 1.659, 12.077], [8.751, 1.072, 5.213], [1.616, 7.72, 12.204], [6.052, 8.006, 9.5], [1.104, 3.166, 9.796], [10.424, 6.628, 19.334], [6.983, 9.184, 24.358], [5.259, 0.621, 14.568], [8.733, 6.6, 23.259], [5.23, 1.349, 23.256], [3.413, 4.837, 20.614], [5.231, 6.598, 23.26], [9.636, 8.524, 15.98], [6.756, 4.792, 20.611], [8.762, 6.542, 21.161], [5.952, 5.776, 16.744], [3.507, 6.229, 19.197], [1.73, 10.479, 24.727], [3.245, 0.823, 19.012], [10.486, 5.192, 22.78], [0.099, 1.37, 19.136], [10.482, 9.187, 24.358], [1.731, 6.599, 23.263], [10.478, 10.441, 22.774], [1.415, 9.168, 20.502], [1.732, 1.141, 21.129], [3.479, 10.436, 22.772], [10.482, 3.935, 24.36], [6.982, 2.462, 22.968], [1.729, 2.785, 24.784], [5.138, 3.772, 20.873], [10.351, 5.062, 20.69], [5.304, 0.432, 16.696], [1.512, 3.853, 20.406], [8.733, 8.036, 24.786], [9.797, 2.764, 15.368], [5.231, 10.477, 24.729], [7.042, 0.19, 20.67], [10.482, 7.717, 22.968], [5.208, 7.461, 17.357], [7.595, 9.497, 17.035], [8.729, 10.478, 24.733], [3.354, 10.328, 20.657], [8.733, 1.349, 23.258], [3.482, 9.185, 24.357], [1.918, 7.552, 19.372], [1.731, 8.039, 24.787], [3.72, 8.544, 19.882], [4.94, 7.518, 14.773], [6.983, 10.435, 22.773], [3.481, 7.711, 22.971], [8.717, 1.175, 21.176], [8.666, 4.094, 20.392], [1.849, 5.229, 17.248], [5.292, 7.416, 19.281], [10.481, 2.469, 22.966], [0.885, 1.548, 15.669], [1.292, 0.192, 14.331], [6.982, 7.712, 22.969], [8.728, 5.227, 24.73], [1.861, 2.173, 19.197], [5.435, 6.405, 21.104], [6.983, 2.063, 14.869], [5.232, 2.785, 24.783], [3.478, 5.184, 22.777], [10.362, 0.017, 20.515], [6.848, 9.711, 14.682], [6.979, 5.186, 22.775], [3.48, 2.462, 22.969], [5.229, 5.226, 24.733], [3.48, 3.934, 24.36], [8.733, 2.786, 24.786], [1.729, 1.351, 23.255], [5.19, 0.791, 21.16], [5.232, 8.036, 24.783], [6.982, 3.933, 24.358], [1.731, 5.228, 24.739], [8.084, 3.279, 15.051], [8.688, 4.091, 13.611], [4.941, 8.231, 11.902], [5.43, 1.211, 12.701], [7.912, 8.596, 15.442], [7.133, 1.104, 18.773], [4.346, 7.33, 13.323], [1.773, 6.309, 21.141], [6.41, 10.392, 17.838], [0.304, 0.14, 16.834], [3.427, 3.676, 18.782], [9.13, 8.436, 12.121], [0.262, 5.448, 14.658], [8.949, 7.736, 19.78], [8.575, 9.162, 20.778], [7.604, 7.401, 18.954], [6.038, 9.418, 19.319], [7.464, 4.408, 16.115], [1.982, 2.542, 17.028], [2.637, 1.312, 12.443], [0.01, 4.157, 13.83], [1.553, 3.062, 14.122], [4.359, 4.688, 16.266], [5.001, 5.78, 12.91], [1.409, 8.269, 17.563], [7.318, 7.096, 15.757], [6.187, 5.375, 18.708], [2.967, 4.106, 17.161]]}, "structure_after_r2SCAN": {"cell_angstrom": [10.5, 10.5, 30.0], "elements": "Si O Si Si Si O O O O Si O O Si O O O O O Si O O Si O O Si Si O Si O Si O O O O Si O O Si O Si O O O Si Si O Si Si Si O Si O O O Si O O O O O O O O Si O O O O O Si O O O Hf Hf Hf Hf Hf Hf O Hf O Hf O O O O O Hf Hf O O O O Hf O O O Hf O O O O O Hf O O O O Hf Hf Hf Hf O O O O O O O O Hf O Hf O O O Hf O O O O Hf O O O O Hf O Hf O O Hf O V O O O V O V O V O O V O V O O O O O O V O O O O O O V", "tags": "1111011000111011111000110010011000100100011110010011110001100100001101111212212111112121222112222111121212112122121122111121122111221122222212221111111111111111111111111111", "positions_angstrom": [[2.352, 10.657, 13.462], [9.39, 10.225, 12.091], [4.98, 8.876, 10.429], [2.567, 7.731, 9.425], [8.864, 7.868, 6.372], [10.294, 2.165, 11.823], [1.876, 7.314, 10.822], [5.533, 2.681, 6.709], [7.373, 4.471, 6.069], [2.384, 2.802, 8.925], [9.568, 9.909, 18.934], [9.216, 3.986, 10.28], [4.855, 4.641, 11.848], [10.433, 10.126, 8.6], [5.411, 10.404, 10.464], [8.836, 1.149, 9.839], [8.595, 8.169, 10.428], [3.297, 1.689, 9.684], [7.6, 7.498, 9.333], [9.747, 3.645, 5.42], [7.304, 3.575, 8.514], [9.928, 2.061, 5.801], [3.496, 9.02, 9.745], [0.021, 7.652, 12.58], [4.35, 5.27, 8.829], [6.373, 3.944, 7.22], [1.84, 9.519, 12.414], [0.784, 9.171, 7.588], [3.167, 4.187, 8.71], [2.888, 2.872, 13.367], [0.448, 4.669, 12.069], [6.188, 0.344, 5.691], [8.029, 0.079, 7.536], [1.421, 7.861, 8.274], [0.081, 3.523, 10.982], [2.064, 2.247, 7.462], [4.922, 0.519, 8.043], [6.258, 2.225, 11.755], [10.311, 8.581, 6.451], [8.949, 4.845, 6.202], [3.718, 6.763, 8.909], [2.621, 7.243, 13.369], [7.924, 8.116, 13.12], [8.452, 4.589, 9.033], [4.805, 1.102, 9.569], [1.906, 10.106, 6.905], [2.13, 1.106, 6.328], [9.083, 1.166, 11.439], [5.07, 1.144, 6.543], [5.334, 5.141, 7.561], [-0.099, 9.873, 17.486], [3.742, 10.196, 14.165], [5.765, 2.258, 10.184], [7.678, 5.909, 9.53], [7.746, 10.481, 5.93], [3.649, 1.097, 5.745], [9.071, 6.394, 5.697], [4.973, 5.085, 10.31], [6.15, 3.776, 12.205], [9.815, 1.931, 7.43], [0.899, 1.515, 5.33], [3.839, 2.537, 14.621], [9.45, 4.824, 7.759], [9.256, 0.728, 8.368], [8.181, 7.773, 7.857], [7.981, 8.925, 5.49], [3.458, 3.916, 12.25], [7.763, 1.784, 12.046], [8.751, 1.072, 5.213], [1.592, 7.935, 12.298], [6.094, 8.029, 9.594], [1.113, 3.168, 9.819], [10.053, 7.423, 19.515], [6.575, 10.035, 24.555], [5.191, 0.996, 14.63], [8.325, 7.451, 23.456], [4.822, 2.199, 23.453], [2.977, 5.624, 20.82], [4.822, 7.448, 23.457], [9.503, 9.307, 16.21], [6.351, 5.637, 20.823], [8.376, 7.406, 21.35], [5.744, 6.463, 16.856], [3.131, 7.019, 19.414], [1.321, 11.33, 24.924], [2.832, 1.617, 19.195], [10.078, 6.042, 22.977], [-0.322, 2.182, 19.316], [10.074, 10.038, 24.556], [1.322, 7.449, 23.46], [10.07, 11.292, 22.972], [1.061, 10.0, 20.77], [1.336, 1.993, 21.303], [3.071, 11.287, 22.969], [10.074, 4.786, 24.558], [6.574, 3.312, 23.166], [1.321, 3.636, 24.981], [4.725, 4.633, 21.094], [9.944, 5.882, 20.892], [5.022, 1.08, 16.779], [1.078, 4.663, 20.582], [8.324, 8.887, 24.983], [9.669, 3.22, 15.322], [4.822, 11.328, 24.926], [6.65, 1.002, 20.883], [10.074, 8.568, 23.165], [4.895, 8.131, 17.424], [7.381, 10.327, 17.357], [8.321, 11.328, 24.93], [2.958, 11.146, 20.851], [8.324, 2.2, 23.455], [3.074, 10.035, 24.554], [1.574, 8.378, 19.656], [1.323, 8.889, 24.984], [3.38, 9.375, 20.041], [5.016, 7.539, 14.845], [6.575, 11.285, 22.97], [3.072, 8.562, 23.168], [8.301, 2.008, 21.357], [8.265, 4.932, 20.63], [1.665, 6.029, 17.261], [4.907, 8.169, 19.374], [10.073, 3.32, 23.163], [0.824, 2.109, 15.752], [1.282, 0.576, 14.595], [6.574, 8.562, 23.166], [8.32, 6.078, 24.927], [1.45, 2.975, 19.351], [5.117, 7.296, 21.258], [6.889, 2.505, 14.861], [4.823, 3.636, 24.98], [3.069, 6.035, 22.974], [9.981, 0.857, 20.718], [6.872, 10.119, 14.79], [6.571, 6.036, 22.972], [3.072, 3.313, 23.166], [4.821, 6.077, 24.93], [3.072, 4.784, 24.557], [8.325, 3.636, 24.983], [1.32, 2.201, 23.452], [4.797, 1.602, 21.344], [4.824, 8.887, 24.98], [6.573, 4.784, 24.555], [1.323, 6.079, 24.936], [7.924, 3.783, 15.036], [8.561, 4.486, 13.555], [4.872, 8.379, 11.971], [5.369, 1.333, 12.713], [7.761, 9.304, 15.974], [6.66, 1.97, 18.949], [4.379, 7.411, 13.368], [1.377, 7.114, 21.35], [6.05, 11.206, 18.041], [0.18, 0.903, 17.095], [3.019, 4.462, 19.003], [9.057, 8.5, 12.093], [0.216, 5.759, 14.556], [8.602, 8.549, 19.96], [8.2, 10.011, 20.923], [7.266, 8.228, 19.115], [5.677, 10.212, 19.462], [7.211, 4.932, 16.015], [1.701, 3.302, 17.136], [2.546, 1.508, 12.56], [-0.113, 4.454, 13.775], [1.48, 3.387, 14.103], [4.178, 5.253, 16.491], [4.976, 5.899, 12.857], [1.212, 9.018, 17.804], [7.29, 7.731, 16.214], [5.88, 6.153, 18.88], [2.713, 4.842, 17.325]]}, "run_times": ["melt and quench of 2 cells with the learned potential PET-MAD, 64 runs (172 atoms): 2,081 to 5,936 s each on 4 vCPUs (AMD EPYC, Intel Xeon).", "r²SCAN relaxation, 128 runs (172 atoms): 104 to 733 s each on 16 vCPUs (AMD EPYC, Intel Xeon).", "HSE06 single point, 4 runs (172 atoms): 557 to 805 s each on 16 vCPUs (AMD EPYC)."]}